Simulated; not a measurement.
{"formula": "LiZnPO4·H2O", "space_group": "Pna2_1", "property": "elastic stiffness", "method": {"name": "r²SCAN, from the stresses under small strains with the atoms relaxed, at 0 K", "program": "dft", "known_error": "In our tests of r²SCAN on semiconductors and insulators without moments, the bulk modulus was typically 6% from the measured one (167 crystals), and the shear modulus 4%, mostly too high (57)."}, "notes": ["The remaining notes are on the crystal's structure and ground state.", "The gap in r²SCAN is typically 20 to 30% too narrow, by our tests."], "caution": "Some of these results are doubtful; see the notes after them.", "values": {"bulk_modulus_GPa": null, "shear_modulus_GPa": null, "young_modulus_GPa": null, "poisson_ratio": null, "elastically_stable": null, "elastic_constants_GPa": null, "density_g_per_cm3": 2.88}, "measured": ["Measured: density 2.86 g/cm³ (zeolite ABW type, powder, 298 K, calculated from X-ray cell, X-ray Rietveld refinement)."], "structure": {"cell": {"a": 10.789, "b": 7.946, "c": 4.978}, "sites": [["Li", "4a", 0.1906, 0.1881, 0], ["Zn", "4a", 0.1237, 0.3786, 0.4998], ["H", "4a", -0.0168, 1.0039, 0.6118], ["H", "4a", 0.025, 0.8228, 0.5804], ["P", "4a", 0.1636, 0.5942, 0.9964], ["O", "4a", 0.0221, 0.0904, 0.9874], ["O", "4a", 0.0436, 0.6866, 0.9199], ["O", "4a", 0.1613, 0.4142, 0.8773], ["O", "4a", 0.1788, 0.5794, 0.3039], ["O", "4a", 0.2263, 0.1917, 0.3777]], "relaxed_in": "r²SCAN", "starting_structure": "a calculated one from the Materials Project"}, "ground_state": {"method": "r²SCAN", "program": "dft", "energy_above_hull_meV_per_atom": 11, "magnetic_order": "none"}, "notes_on_the_results": {"notes": ["A strain of about 1% moves atoms by up to 0.18 Å, too far for the stresses to be taken as linear in it, so there are no reliable elastic constants. The crystal is very soft along that motion, or unstable. Atoms of the site H2, counting that element's sites in the structure's order, move furthest, one of them roughly along c, under the strain ε₃ = −1%, ε₆ = +1.5% (x along a and y in the plane of a and b).", "A linear fit to the stresses all the same gives, in GPa, C₁₁ = 83.0, C₁₂ = 44.2, C₁₃ = 11.6, C₂₂ = 64.0, C₂₃ = 20.7, C₃₃ = 65.7, C₄₄ = 29.5, C₅₅ = 18.0, C₆₆ = 22.7 (atoms relaxed under strains of about 1%, x along a and y in the plane of a and b). Hill's mean of those gives a bulk modulus of 39.9 GPa and a shear modulus of 21.9 GPa. These numbers may be far off, and don't count as results.", "The remaining notes are on the crystal's structure and ground state.", "Another structure of this formula, a measured one (COD 7028168) in space group Pca2_1, lies 5 meV per atom below the crystal."]}, "run_times": {"this_property": ["r²SCAN relaxation in a fixed cell for the elastic constants, 6 runs (40 atoms, 54 k-points): from 39 s (6 steps) to 56 s (8 steps) on 16 vCPUs (AMD EPYC), summing to 5.1 min."]}}